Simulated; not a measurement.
{"formula": "VMn3Pd12", "space_group": "P4/mmm", "property": "orbital make-up of the electronic states", "method": {"name": "r²SCAN, with Löwdin's projections of the states", "program": "our DFT code", "known_error": "In our tests on 61 crystals, our DFT code and VASP agreed within 0.05 eV on a centre and 1 point on a share nine times in ten, but another choice of orbitals often changes a share by 10 to 60% of itself, and typically moves a centre by 0.1 eV, or by 0.3 for an early metal's d and 0.7 for a metal's p."}, "notes": ["Our DFT code projects the states on free atoms' orbitals, made orthogonal by Löwdin's method, and our own script averages over energy, so counts and shares are approximate.", "A shell's centre is the mean energy of the middle 80% of its filled states, over all its element's atoms, and its marks are the means around their 10% and 90% points. Its count includes its share of the bonds, so a formally empty shell has one too.", "Energies are from the Fermi level, and states are counted down to −12 eV, or −17 for V 3d. A shell may have gaps between its marks, so its centre is a mean and needn't be a level. Weight in a distant band can pull a mark far out, and the centre too.", "Densities of states are of both spins, and are converged to about 5%, except beside narrow peaks and in dips. Those at the Fermi level are averaged over about 0.1 eV, so beside a steep edge they take in its tail.", "The rest of the states lies in shells that aren't named, such as most elements' outer s, or in no orbital, as between the atoms. Most metals' empty p shells aren't projected on, so their neighbours' counts and shares take in part of that weight.", "The remaining notes are on the crystal's structure and ground state.", "r²SCAN can give a metal moments that are too large, or that the real one lacks, and can choose the wrong order."], "values": {"filled_shells": {"V 3d": {"electrons_per_atom": 3.7, "centre_eV": -2.04, "lower_mark_eV": -4.7, "upper_mark_eV": -0.2}, "Mn 3d": {"electrons_per_atom": 5.4, "centre_eV": -2.9, "lower_mark_eV": -4.7, "upper_mark_eV": -1.1}, "Pd 4d": {"electrons_per_atom": 9.3, "centre_eV": -2.8, "lower_mark_eV": -4.8, "upper_mark_eV": -0.8}}, "states_at_the_fermi_level_per_eV_per_atom": 0.79, "mean_states_per_eV_per_atom_in_ranges_from_the_fermi_level": {"−1.5 to 0 eV": 1.31, "−0.3 to 0 eV": 0.99, "0 to 0.3 eV": 0.56, "0 to 1.5 eV": 0.43}, "shares_at_the_fermi_level_percent": {"Pd 4d": 67, "V 3d": 15, "Mn 3d": 4, "the rest": 14}, "states_at_the_fermi_level_per_eV_per_atom_of_its_element": {"V 3d": 1.86, "Mn 3d": 0.17, "Pd 4d": 0.7}}, "structure": {"cell": {"a": 3.883, "c": 15.654}, "sites": [["V", "1a", 0, 0, 0], ["Mn", "1b", 0, 0, 0.5], ["Mn", "2g", 0, 0, 0.251], ["Pd", "1c", 0.5, 0.5, 0], ["Pd", "1d", 0.5, 0.5, 0.5], ["Pd", "2h", 0.5, 0.5, 0.248], ["Pd", "4i", 0, 0.5, 0.1214], ["Pd", "4i", 0, 0.5, 0.3746]], "relaxed_in": "r²SCAN", "starting_structure": "a calculated one from the Alexandria database"}, "ground_state": {"method": "r²SCAN", "program": "our DFT code", "energy_above_hull_meV_per_atom": 5, "magnetic_order": "ferrimagnetic"}, "notes_on_the_results": {"notes": ["Within 1.5 eV of the Fermi level the density of states, per eV and atom and averaged over about 0.1 eV, is highest (2.05) at the lower end of that range. Within 1.5 eV of the Fermi level it is lowest (0.25) at +1.20 eV."]}, "run_times": {"this_property": ["Our DFT code, r²SCAN single point with density of states (16 atoms, 243 k-points, 1,445-point k-mesh for the density of states, spin-polarised): 57 s on 16 vCPUs (AMD EPYC)."]}}